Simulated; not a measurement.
{"formula": "CsBaNpBr6", "space_group": "P-31c", "property": "orbital make-up of the electronic states", "method": {"name": "r²SCAN+U (U = 1 eV on Np), with Löwdin's projections of the states", "program": "dft", "known_error": "We haven't tested it with a U on an f shell, and without a U another choice of orbitals often changes a share by 10 to 60% of itself, and typically moves a centre by 0.1 eV, or by 0.3 for an early metal's d and 0.7 for a metal's p."}, "notes": ["The DFT code projects the states on free atoms' orbitals, made orthogonal by Löwdin's method, and our own script averages over energy, so counts and shares are approximate.", "A shell's centre is the mean energy of the middle 80% of its filled states, over all its element's atoms, and its marks are the means around their 10% and 90% points. Its count includes its share of the bonds, so a formally empty shell has one too.", "Energies are from the valence-band top, and states are counted down to −12 eV, or −17 for Cs 5p, Ba 5p, Np 6d and Br 4p. A shell may have gaps between its marks, so its centre is a mean and needn't be a level. Weight in a distant band can pull a mark far out, and the centre too.", "The U lowers the filled states of the shell that it acts on and raises the empty ones, so these figures depend on its size.", "In reality the 5f states of Np are much changed by spin–orbit coupling and by correlation, which are left out, so their figures are only a rough guide.", "The shares of the highest filled and the lowest empty state are means over any states that are degenerate with them. Those within 0.3 eV can differ, since a flatter band nearby can outweigh that state.", "The rest of the states lies in shells that aren't named, such as most elements' outer s, or in no orbital, as between the atoms. Most metals' empty p shells aren't projected on, so their neighbours' counts and shares take in part of that weight.", "The empty d shell of Ba is projected on for the shares, and not for the counts.", "The empty d shell of Cs isn't projected on, so the other atoms' shares take in part of that weight.", "The d shells of Ba and Np are wide enough to take in part of the neighbours' states, so their weight in the filled states can be too high.", "These states are calculated without spin–orbit coupling, which would split Ba 5p, Br 4p and Cs 5p.", "The remaining notes are on the crystal's structure and ground state.", "The ground state's moments on neptunium are the spins alone, without the orbital moments that spin–orbit coupling brings. The real moments on neptunium, and their order, may be quite different, or they may vanish.", "With spin–orbit coupling a gap in r²SCAN+U is usually too narrow, so it needn't be nearer the real one than the gap without.", "r²SCAN+U can choose the wrong magnetic order, or give one to a crystal that really has none."], "caution": "The crystal's structure or ground state is in some doubt; see the notes after the results.", "structure": {"cell": {"a": 8.182, "c": 14.662}, "sites": [["Cs", "2b", 0, 0, 0], ["Ba", "2c", "1/3", "2/3", 0.25], ["Np", "2d", "2/3", "1/3", 0.25], ["Br", "12i", 0.0278, 0.3851, 0.6374]], "relaxed_in": "r²SCAN+U (U = 1 eV on Np)", "starting_structure": "a calculated one from the Alexandria database"}, "values": {"filled_shells": {"Cs 5p": {"electrons_per_atom": 6.0, "centre_eV": -7.76, "lower_mark_eV": -7.8, "upper_mark_eV": -7.7}, "Ba 5p": {"electrons_per_atom": 6.0, "centre_eV": -12.38, "lower_mark_eV": -13.0, "upper_mark_eV": -12.3}, "Np 6d": {"electrons_per_atom": 1.7, "centre_eV": null, "lower_mark_eV": null, "upper_mark_eV": -2.3}, "Np 5f": {"electrons_per_atom": 4.2, "centre_eV": -0.29, "lower_mark_eV": -1.9, "upper_mark_eV": 0.0}, "Br 4p": {"electrons_per_atom": 5.6, "centre_eV": -2.24, "lower_mark_eV": -3.0, "upper_mark_eV": -1.7}}, "shares_within_0.3_eV_of_the_valence_band_top_percent": {"Np 5f": 88, "Br 4p": 11, "the rest": 1}, "shares_within_0.3_eV_of_the_conduction_band_bottom_percent": {"Np 5f": 96, "Br 4p": 2, "the rest": 1}, "shares_of_the_highest_filled_state_percent": {"Np 5f": 79, "Br 4p": 19, "the rest": 1}, "shares_of_the_lowest_empty_state_percent": {"Np 5f": 97, "Br 4p": 1, "Ba 5d": 1, "the rest": 1}, "other_spins_edge_below_the_valence_band_top_eV": 1.56, "other_spins_edge_above_the_conduction_band_bottom_eV": 0.84, "top_and_bottom_have_opposite_spins": false}, "ground_state": {"method": "r²SCAN+U", "program": "dft", "energy_above_hull_meV_per_atom": 57, "magnetic_order": "ferromagnetic", "kind_of_order_is_decided_in_this_method": false}, "notes_on_the_results": {"notes": ["Part of Np 6d lies far down, among the s bands, which pull its lower mark down to −14.5 eV, and can pull its centre too, which comes out at −4.26 eV, so neither is given as a value.", "The highest energy at which Cs 5p holds most of the states is −7.74 eV, and the next band begins 4.25 eV above that. The highest energy at which Ba 5p holds most of the states is −12.34 eV, and the next band begins 4.55 eV above that.", "The remaining notes are on the crystal's structure and ground state.", "The magnetic order is undecided, since the lowest states are too close to rank with confidence. The spins lie 8.2 Å or more apart and hardly couple, so they would be paramagnetic at all but the lowest temperatures.", "The electrons with a U may settle in several states, and this is the lowest that a search found in this cell."]}, "run_times": {"this_property": ["r²SCAN+U single point with density of states, 2 runs (18 atoms, 48 k-points, 256-point k-mesh for the density of states, spin-polarised): 2.2 to 2.7 min each on 16 vCPUs (Intel Xeon).", "Of these, the runs added for the analysis of the shells (methods run: r²SCAN+U) used 43 vCPU-minutes.", "Of these, the runs added for the analysis of the band edges (methods run: r²SCAN+U) used 35 vCPU-minutes.", "A calculation may also rest on runs that weren't added for it."]}}